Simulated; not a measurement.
{"formula": "GeSb2Se4", "space_group": "R3m", "property": "Pockels effect", "method": {"name": "r²SCAN perturbation theory for χ⁽²⁾, the Raman tensors and the Born charges, and r²SCAN+rVV10 finite displacements for the vibrations at Γ, in a clamped cell at 0 K and at low optical frequency", "program": "The DFT code, with our own scripts for combining those by Veithen, Gonze and Ghosez's formula", "known_error": "The error of these figures isn't known, since our tests against measurement counted no such run."}, "notes": ["The remaining notes are on the crystal's structure and ground state.", "With spin–orbit coupling a gap in r²SCAN+rVV10 is usually too narrow, so it needn't be nearer the real one than the gap without."], "caution": "Some of these results are doubtful; see the notes after them.", "values": {"largest_r_pm_per_V": null, "largest_n3r_pm_per_V": null, "largest_n3r_over_the_permittivity_along_the_field_pm_per_V": null}, "structure": {"cell": {"a": 3.984, "c": 39.616}, "sites": [["Ge", "3a", 0, 0, 0], ["Sb", "3a", 0, 0, 0.1416], ["Sb", "3a", 0, 0, 0.5708], ["Se", "3a", 0, 0, 0.2777], ["Se", "3a", 0, 0, 0.4358], ["Se", "3a", 0, 0, 0.6987], ["Se", "3a", 0, 0, 0.8572]], "relaxed_in": "r²SCAN+rVV10", "starting_structure": "a calculated one, made by putting other elements into a structure from the Materials Project or the Crystallography Open Database and relaxing it with the learned potential PET-OMat"}, "ground_state": {"method": "r²SCAN+rVV10", "program": "dft", "energy_above_hull_meV_per_atom": 45, "magnetic_order": "none"}, "notes_on_the_results": {"notes": ["This run failed a check, so its figures are only in these notes, as calculated, and aren't given as values. In r²SCAN+rVV10 the gap is only 0.27 eV, under our limit of 0.3 eV, below which a response of third order may be far off. In r²SCAN+rVV10 the least direct gap is only 0.27 eV, under our limit of 0.7 eV, below which a response of third order depends strongly on the gap, and may not be converged. In r²SCAN+rVV10 the least direct gap is only 0.27 eV, under our limit of 0.3 eV, below which the response to a field may not be converged.", "The electrons' response keeps r²SCAN's own gap, which is about 0.6 eV on its k-mesh, though a mesh can miss the band edges. The cell is clamped, as above its acoustic resonances, so the part that a piezoelectric strain adds is left out.", "r in pm/V, with its electrons' and its ions' parts in brackets, and x along a and z along c: r₃₃ = +24.6 (+18.1, +6.46), r₂₂ = −22.5 (−25.9, +3.42), r₅₁ = +21.9 (+23.8, −1.90), r₁₃ = +16.8 (+15.3, +1.48), and symmetry gives the rest.", "The largest coefficient for any polarisation of the light and direction of the field is 40.6 pm/V, for light polarised at θ = 56° from z and φ = 30° from x, and a field at θ = 62° from z and φ = 30° from x. The clamped permittivity along that field is 99.1.", "Of that coefficient, taken as positive, the electrons give +42.8 pm/V and the ions −2.21. The ions' largest parts come from the vibrations at 37 cm⁻¹ (−4.61 pm/V, with its kinetic energy 38% on Se, 36% on Ge and 26% on Sb), 128 cm⁻¹ (+1.58 pm/V, with 84% on Se and 15% on Sb) and 135 cm⁻¹ (−0.97 pm/V, with 87% on Se and 13% on Sb).", "The electrons' refractive index n at low frequency is 5.807 for light polarised across c and 4.659 along it. A field E changes the refractive index n by −n³rE/2.", "The product n³r reaches 6819 pm/V, for light polarised at θ = 70° from z and φ = 30° from x, and a field at θ = 62° from z and φ = 30° from x. There n is 5.627 and r is 38.3 pm/V, of which the electrons give +41.1 pm/V and the ions −2.81. The ions' largest parts come from the vibrations at 37 cm⁻¹ (−4.38 pm/V, with its kinetic energy 38% on Se, 36% on Ge and 26% on Sb) and 128 cm⁻¹ (+1.43 pm/V, with 84% on Se and 15% on Sb).", "The ratio of n³r to the clamped permittivity along the field reaches 144 pm/V, for light polarised at θ = 75° from z and φ = 30° from x, and a field at θ = 11° from z and φ = 30° from x. There n is 5.704, the clamped permittivity is 29.7, and r is 23.2 pm/V, of which the electrons give +22.2 pm/V and the ions +0.97. The ions' largest parts come from the vibrations at 191 cm⁻¹ (+1.46 pm/V, with its kinetic energy 52% on Se and 41% on Sb) and 37 cm⁻¹ (−0.90 pm/V, with 38% on Se, 36% on Ge and 26% on Sb).", "Spin–orbit coupling, which this response leaves out, closes the crystal's calculated gap, and if it closes the real one these values don't hold.", "The remaining notes are on the crystal's structure and ground state.", "Another structure of this formula, one from OQMD in space group R-3m, lies 15 meV per atom below the crystal.", "In r²SCAN+rVV10, a gap as narrow as this crystal's is often half the real one, or less."]}, "run_times": {"this_property": ["r²SCAN DFPT Raman tensors and χ⁽²⁾ with their ground state (7 atoms, 64 k-points, 5,488-point k-mesh for the density and further k-points of its own for the field's response): 39 min on 16 vCPUs (AMD EPYC).", "r²SCAN+rVV10 finite-difference Γ-point phonons with their ground state (7 atoms, 256 k-points): 69 s on 16 vCPUs (AMD EPYC).", "r²SCAN DFPT permittivity and Born charges with their ground state (7 atoms, 256 k-points, 2,312-point k-mesh for the density and further k-points of its own for the field's response): 3.7 min on 16 vCPUs (AMD EPYC).", "Together these used 12 vCPU-hours."]}}